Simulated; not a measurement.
{"formula": "KLi3B4O8", "space_group": "R-3", "property": "phonon spectrum", "method": {"name": "harmonic phonons by finite displacements in r²SCAN", "program": "The DFT code for the forces and phonopy 4.13 for the interpolation, with our own scripts for the force constants and sums", "known_error": "In our tests of r²SCAN on insulators without moments, the highest optical frequency at Γ, without any longitudinal shift, was typically 1.3% from the measured one (91 crystals) and the entropy at 298 K 1.2% (62), with nine in ten within about 6 and 4%, but one soft polar mode was 30% too low."}, "notes": ["The force constants are from frozen waves at 4 distinct wavevectors, on a superlattice that is at least 16 Å across.", "The LO–TO splitting is from Born charges and ε∞ found by perturbation theory with r²SCAN.", "The optical frequencies at Γ are without the shift of the longitudinal modes.", "The sums over the modes are given whether or not the crystal survives to each temperature, and leave out anharmonicity and thermal expansion.", "An instability between the calculated wavevectors could be missed, as could a weak one to a uniform strain.", "The Debye temperature is that of a Debye spectrum with the same mean frequency, and can lie far from the usual one, which rests on the sound waves.", "The dispersion's lines are in the reciprocal axes of the conventional cell, and run from Γ up to the wave that doubles the primitive cell. A point with * is interpolated, which is least sure for the lowest branches, and can make a real mode imaginary. At ζ = 0 the longitudinal modes have their shift for that direction. Only the lowest and the highest modes are listed, and … stands for the rest.", "Wavevectors q are in the reciprocal axes of the conventional cell.", "The remaining notes are on the crystal's structure and ground state.", "The gap in r²SCAN is typically 20 to 30% too narrow, by our tests."], "structure": {"cell": {"a": 9.192, "c": 19.75}, "sites": [["K", "3a", 0, 0, 0], ["K", "6c", 0, 0, 0.3252], ["Li", "3b", 0, 0, 0.5], ["Li", "6c", 0, 0, 0.1685], ["Li", "18f", 0.0205, 0.4072, 0.7176], ["B", "18f", 0.0034, 0.5949, 0.4207], ["B", "18f", 0.0106, 0.5047, 0.1662], ["O", "18f", -0.0004, 0.7833, 0.5346], ["O", "18f", 0.005, 0.5076, 0.3669], ["O", "18f", 0.0518, 0.8158, 0.1138], ["O", "18f", 0.047, 0.2285, 0.2156]], "relaxed_in": "r²SCAN", "starting_structure": "a measured one from the Crystallography Open Database"}, "values": {"has_imaginary_modes": false, "highest_frequency_cm-1": 1472, "optical_frequencies_at_gamma_cm-1": [84, 94, 96, 96, 101, 109, 123, 123, 135, 135, 164, 164, 166, 166, 177, 180, 180, 183, 185, 223, 223, 244, 244, 261, 261, 265, 265, 265, 273, 281, 282, 282, 286, 286, 287, 287, 302, 310, 311, 311, 314, 314, 325, 327, 341, 341, 349, 349, 352, 357, 364, 364, 375, 380, 380, 389, 389, 390, 390, 407, 438, 438, 444, 444, 446, 458, 478, 478, 509, 515, 523, 523, 535, 535, 547, 547, 548, 557, 562, 562, 576, 613, 625, 632, 640, 640, 642, 642, 675, 675, 702, 707, 707, 708, 708, 713, 730, 730, 733, 737, 747, 747, 774, 774, 873, 878, 894, 915, 915, 929, 929, 934, 942, 942, 948, 948, 951, 974, 1020, 1020, 1043, 1043, 1070, 1094, 1094, 1098, 1098, 1114, 1128, 1216, 1232, 1232, 1272, 1272, 1340, 1407, 1423, 1423, 1447, 1451, 1451], "highest_longitudinal_frequency_at_gamma_cm-1": 1472, "frequencies_at_zone_boundary_cm-1": {"q = (1/2, 0, 1/2)": [65, 74, 83, 92, 96, 99, 99, 116, 123, 127, 132, 135, 146, 151, 159, 163, 167, 168, 172, 178, 181, 192, 209, 212, 237, 248, 255, 256, 256, 262, 269, 275, 277, 280, 283, 284, 288, 291, 293, 299, 310, 310, 312, 322, 325, 328, 334, 337, 342, 348, 350, 350, 356, 359, 370, 377, 381, 385, 386, 388, 396, 400, 402, 426, 430, 445, 446, 452, 460, 475, 488, 513, 519, 520, 531, 536, 539, 543, 545, 552, 559, 566, 568, 575, 617, 624, 636, 640, 642, 642, 645, 668, 673, 704, 704, 706, 709, 714, 715, 728, 731, 734, 744, 748, 750, 775, 780, 872, 876, 887, 917, 923, 927, 932, 933, 946, 946, 949, 951, 963, 974, 1025, 1045, 1049, 1050, 1071, 1090, 1096, 1106, 1112, 1117, 1131, 1203, 1237, 1261, 1279, 1313, 1319, 1419, 1420, 1436, 1437, 1453, 1466], "q = (0, 1/2, 1)": [69, 83, 84, 95, 98, 101, 106, 117, 119, 126, 127, 131, 140, 142, 154, 157, 162, 167, 173, 179, 181, 193, 219, 232, 246, 249, 255, 257, 258, 261, 268, 276, 278, 279, 284, 284, 292, 293, 295, 303, 304, 306, 311, 318, 324, 329, 330, 332, 335, 341, 352, 356, 356, 361, 365, 375, 380, 383, 385, 387, 390, 391, 402, 423, 431, 440, 441, 454, 462, 486, 487, 515, 521, 522, 533, 535, 538, 546, 551, 554, 558, 568, 571, 572, 620, 622, 637, 640, 641, 643, 643, 668, 673, 704, 707, 707, 712, 713, 714, 725, 732, 734, 742, 744, 750, 774, 781, 872, 877, 886, 919, 922, 927, 931, 933, 944, 946, 947, 952, 958, 974, 1022, 1036, 1045, 1048, 1076, 1092, 1099, 1107, 1119, 1124, 1132, 1206, 1242, 1251, 1278, 1300, 1323, 1422, 1428, 1438, 1448, 1448, 1456], "q = (0, 0, 3/2)": [76, 77, 77, 80, 104, 104, 106, 106, 106, 123, 126, 126, 142, 156, 156, 165, 165, 165, 170, 170, 176, 196, 211, 211, 254, 254, 264, 268, 268, 274, 275, 275, 276, 281, 281, 285, 285, 285, 293, 301, 306, 316, 316, 317, 317, 320, 331, 332, 332, 349, 349, 353, 353, 362, 367, 378, 378, 380, 385, 386, 386, 392, 392, 432, 432, 433, 435, 459, 459, 483, 483, 518, 525, 525, 525, 525, 543, 546, 546, 566, 566, 567, 568, 580, 620, 625, 635, 638, 638, 641, 641, 677, 677, 708, 709, 709, 710, 710, 713, 729, 729, 733, 744, 744, 746, 776, 776, 873, 880, 893, 916, 916, 927, 927, 935, 935, 936, 948, 948, 949, 975, 1018, 1018, 1041, 1041, 1069, 1093, 1093, 1107, 1107, 1134, 1190, 1216, 1238, 1238, 1277, 1277, 1340, 1429, 1429, 1436, 1436, 1456, 1467]}, "dispersion_cm-1": {"(ζ, 0, 0)": {"ζ = 0": [0, 0, 0, 84, 94, 96, 96, 101, 109, 123, 124, 135, 135, 164, 164, 166, 166, 177, 180, 183, "…", 1407, 1423, 1423, 1447, 1451, 1466], "ζ = 3/4*": [69, 72, 79, 90, 95, 102, 111, 111, 116, 120, 129, 134, 142, 146, 154, "…", 1429, 1436, 1442, 1454, 1465], "ζ = 3/2": [69, 83, 84, 95, 99, 101, 106, 117, 119, 126, 127, 131, 140, 143, 154, "…", 1428, 1438, 1448, 1448, 1457]}, "(ζ, ζ, 0)": {"ζ = 0": [0, 0, 0, 84, 94, 96, 96, 101, 109, 123, 124, 135, 135, 164, 164, 166, 166, 177, 180, 183, "…", 1407, 1423, 1423, 1447, 1451, 1466], "ζ = 1/3*": [75, 77, 85, 93, 99, 106, 109, 112, 121, 125, 128, 134, 141, 146, 150, "…", 1427, 1434, 1438, 1453, 1462], "ζ = 1/2": [69, 83, 84, 95, 99, 101, 106, 117, 119, 126, 127, 131, 140, 143, 154, "…", 1428, 1438, 1448, 1448, 1457]}, "(0, 0, ζ)": {"ζ = 0": [0, 0, 0, 84, 96, 96, 98, 109, 123, 123, 124, 135, 135, 164, 164, 166, 166, 178, 180, 180, 183, 185, 223, 223, "…", 1341, 1423, 1423, 1447, 1451, 1451, 1472], "ζ = 3/4*": [48, 48, 68, 83, 102, 103, 103, 107, 111, 111, 133, 134, 134, 158, 158, 168, 168, 172, 174, 174, 179, 186, "…", 1340, 1424, 1424, 1446, 1446, 1451, 1470], "ζ = 3/2": [76, 77, 77, 80, 104, 104, 106, 106, 106, 123, 126, 126, 142, 156, 156, 165, 165, 165, 170, 170, 176, 196, "…", 1340, 1429, 1429, 1436, 1436, 1456, 1467]}}, "density_of_states": {"bin_width_cm-1": 100, "percent_of_modes": [3, 12, 12, 16, 6, 9, 6, 10, 2, 8, 5, 3, 3, 1, 4]}, "mean_frequency_cm-1": 581, "mean_frequency_by_element_cm-1": {"K": 139, "Li": 393, "B": 889, "O": 553}, "debye_temperature_of_the_mean_frequency_K": 1115, "widest_gap_cm-1": 91, "branch_groups": [{"branches": 22, "range_cm-1": [0, 196], "kinetic_energy_percent": {"O": 46, "K": 38}}, {"branches": 41, "range_cm-1": [209, 407], "kinetic_energy_percent": {"O": 55, "Li": 37}}, {"branches": 6, "range_cm-1": [423, 462], "kinetic_energy_percent": {"O": 59, "Li": 27, "B": 13}}, {"branches": 2, "range_cm-1": [475, 492], "kinetic_energy_percent": {"O": 68, "Li": 19, "B": 12}}, {"branches": 13, "range_cm-1": [509, 581], "kinetic_energy_percent": {"Li": 60, "O": 33}}, {"branches": 7, "range_cm-1": [613, 648], "kinetic_energy_percent": {"O": 64, "B": 32}}, {"branches": 2, "range_cm-1": [668, 679], "kinetic_energy_percent": {"O": 71, "B": 27}}, {"branches": 6, "range_cm-1": [702, 716], "kinetic_energy_percent": {"O": 76, "B": 23}}, {"branches": 6, "range_cm-1": [725, 750], "kinetic_energy_percent": {"B": 58, "O": 41}}, {"branches": 2, "range_cm-1": [773, 781], "kinetic_energy_percent": {"O": 72, "B": 27}}, {"branches": 3, "range_cm-1": [872, 894], "kinetic_energy_percent": {"O": 67, "B": 32}}, {"branches": 10, "range_cm-1": [915, 964], "kinetic_energy_percent": {"O": 54, "B": 45}}, {"branches": 1, "range_cm-1": [974, 975], "kinetic_energy_percent": {"O": 74, "B": 26}}, {"branches": 4, "range_cm-1": [1018, 1059], "kinetic_energy_percent": {"B": 64, "O": 35}}, {"branches": 1, "range_cm-1": [1068, 1076], "kinetic_energy_percent": {"B": 77, "O": 22}}, {"branches": 6, "range_cm-1": [1090, 1190], "kinetic_energy_percent": {"B": 58, "O": 41}}, {"branches": 1, "range_cm-1": [1203, 1216], "kinetic_energy_percent": {"B": 77, "O": 22}}, {"branches": 5, "range_cm-1": [1232, 1341], "kinetic_energy_percent": {"B": 68, "O": 31}}, {"branches": 6, "range_cm-1": [1407, 1472], "kinetic_energy_percent": {"B": 73, "O": 27}}], "zero_point_energy_meV_per_atom": 108.1, "vibrational_free_energy_meV_per_atom": {"50 K": 108, "100 K": 107, "200 K": 102, "298 K": 91, "600 K": 31, "1000 K": -98}, "vibrational_entropy_J_per_K_mol_atoms": {"50 K": 0.6, "100 K": 2.7, "200 K": 7.8, "298 K": 12.7, "600 K": 25.1, "1000 K": 36.4}, "isochoric_heat_capacity_J_per_K_mol_atoms": {"50 K": 1.5, "100 K": 4.7, "200 K": 10.4, "298 K": 14.5, "600 K": 20.6, "1000 K": 23.1}, "isochoric_specific_heat_at_298_K_J_per_g_K": 1.0, "mean_on_site_force_constant_N_per_m": {"K": 54, "Li": 72, "B": 592, "O": 392}, "rms_displacement_along_one_axis_at_298_K_Å": {"K": 0.123, "Li": 0.118, "B": 0.079, "O": 0.089}, "rms_displacement_along_one_axis_at_0_K_Å": {"K": 0.06, "Li": 0.085, "B": 0.052, "O": 0.056}, "rms_displacement_by_axis_at_298_K_Å": {"K": {"c": 0.151, "perpendicular to c": 0.107}, "Li": {"c": 0.113, "perpendicular to c": 0.12}, "B": {"c": 0.081, "perpendicular to c": 0.078}, "O": {"c": 0.092, "perpendicular to c": 0.088}}}, "ground_state": {"method": "r²SCAN", "program": "dft", "energy_above_hull_meV_per_atom": 0, "magnetic_order": "none"}, "notes_on_the_results": {"notes": ["The zone's boundary is listed only where a wave doubles the cell. The softest mode there has 45% of its kinetic energy on O, 38% on K and 11% on B. K moves furthest."]}, "run_times": {"this_property": ["r²SCAN single point, 223 runs: from 11 s (48 atoms, 32 k-points) to 61 s (96 atoms, 16 k-points) on 16 vCPUs, summing to 89 min.", "r²SCAN DFPT permittivity and Born charges with their ground state (48 atoms, 3×3×3 k-mesh, further k-points of its own for the field's response): 23 s on 16 vCPUs (AMD EPYC).", "phonopy, phonon spectrum and thermal properties from given force constants (48 atoms): 19 s on 4 vCPUs (AMD EPYC).", "phonopy, phonon density of states from given force constants (48 atoms): 6 s on 4 vCPUs (AMD EPYC).", "phonopy, phonon dispersion from given force constants (48 atoms): 4 s on 4 vCPUs (AMD EPYC).", "Together these used 24 vCPU-hours."]}}